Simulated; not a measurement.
{"formula": "CrAl3", "space_group": "C2/m", "property": "electric field gradients and quadrupole couplings", "method": {"name": "r²SCAN", "program": "dft", "known_error": "In our tests on 74 crystals, none a known magnet or with a U, 83 quadrupole couplings lay typically 10% from the measured ones, but small ones can be far off, and in four salts with nearly degenerate d orbitals Fe's Mössbauer splittings were mostly 1.6 to 3 times too large."}, "notes": ["The gradients are for atoms at rest. Vzz is the tensor's principal value of largest size. A coupling is the size of eQVzz/h, for the isotope's tabulated quadrupole moment Q (Stone, IAEA, INDC(NDS)-0833, 2021). A site's number counts its element's sites in the structure's order.", "The gradients are those of the magnetic state, whose order, uneven filling of the orbitals or slight distortion can give a site a gradient or an asymmetry that the structure's symmetry forbids. Where it makes a site's atoms differ, the largest is given. An NQR line leaves out the hyperfine field of that order, which would split it.", "The remaining notes are on the crystal's structure and ground state.", "r²SCAN puts the magnetic metals Cr, Fe and Co too low in energy beside many of their compounds, so one that has been made can seem unstable, most of all where that element is among its competing phases.", "r²SCAN can give a metal moments that are too large, or that the real one lacks, and can choose the wrong order."], "caution": "Some of these results are doubtful; see the notes after them.", "values": {"sites": {"Cr1": {"Vzz_1e21_V_per_m2": -1.38, "asymmetry": 0.9, "isotope": "53Cr", "quadrupole_coupling_size_MHz": 4.99, "highest_NQR_line_MHz": 2.81}, "Cr2": {"Vzz_1e21_V_per_m2": -2.02, "asymmetry": 0.41, "isotope": "53Cr", "quadrupole_coupling_size_MHz": 7.33, "highest_NQR_line_MHz": 3.77}, "Al1": {"Vzz_1e21_V_per_m2": 1.72, "asymmetry": 0.8, "Vzz_axis": "at 83° to its shortest bond (to Cr)", "isotope": "27Al", "quadrupole_coupling_size_MHz": 6.11, "highest_NQR_line_MHz": 1.67}, "Al2": {"Vzz_1e21_V_per_m2": -1.08, "asymmetry": 0.63, "Vzz_axis": "at 86° to its shortest bond (to Al)", "isotope": "27Al", "quadrupole_coupling_size_MHz": 3.84, "highest_NQR_line_MHz": 1.08}, "Al3": {"Vzz_1e21_V_per_m2": -0.94, "asymmetry": 0.25, "Vzz_axis": "at 80° to its shortest bond (to Al)", "isotope": "27Al", "quadrupole_coupling_size_MHz": 3.34, "highest_NQR_line_MHz": 0.991}, "Al4": {"Vzz_1e21_V_per_m2": 2.84, "asymmetry": 0.12, "Vzz_axis": "along c", "isotope": "27Al", "quadrupole_coupling_size_MHz": 10.1, "highest_NQR_line_MHz": 3.01}, "Al5": {"Vzz_1e21_V_per_m2": 1.21, "asymmetry": 0.81, "Vzz_axis": "along a", "isotope": "27Al", "quadrupole_coupling_size_MHz": 4.3, "highest_NQR_line_MHz": 1.17}, "Al6": {"Vzz_1e21_V_per_m2": 0.79, "asymmetry": 0.07, "Vzz_axis": "towards a neighbouring Al", "isotope": "27Al", "quadrupole_coupling_size_MHz": 2.8, "highest_NQR_line_MHz": 0.838}}}, "structure": {"cell": {"a": 16.126, "b": 3.777, "c": 8.026, "beta": 104.37}, "sites": [["Cr", "4i", 0.0676, 0, 0.1641], ["Cr", "4i", 0.3108, 0, 0.2791], ["Al", "4i", 0.0638, 0, 0.665], ["Al", "4i", 0.1876, 0, 0.9679], ["Al", "4i", 0.1885, 0, 0.472], ["Al", "4i", 0.3118, 0, 0.7826], ["Al", "4i", 0.4353, 0, 0.5935], ["Al", "4i", 0.4394, 0, 0.0892]], "relaxed_in": "r²SCAN", "starting_structure": "a guess, made by putting other elements into another crystal's structure, and relaxing or resizing it with learned potentials"}, "ground_state": {"method": "r²SCAN", "program": "dft", "energy_above_hull_meV_per_atom": 56, "magnetic_order": "antiferromagnetic"}, "notes_on_the_results": {"notes": ["By Löwdin's projections, Al1's p orbital along the axis of Vzz holds 0.64 electrons, and the two across it 0.76 each on average; Al4's p orbital along the axis of Vzz holds 0.60 electrons, and the two across it 0.79 each on average; Al5's p orbital along the axis of Vzz holds 0.67 electrons, and the two across it 0.76 each on average. These counts move charge from anions to cations, so they compare only between sites with like neighbours, and to about 0.03 electron. In our tests an imbalance of under 0.2 electron followed the gradient poorly.", "At Cr1 and Cr2, a coarser mesh of k-points may change the gradient by up to a quarter, or by 0.04 × 10²¹ V/m² where it is small.", "Where the asymmetry is near 1, Vzz's sign and axis say little.", "The remaining notes are on the crystal's structure and ground state.", "The crystal lies 56 meV per atom above another structure of this formula, one from the Materials Project in space group I4/mmm."]}, "run_times": {"this_property": ["r²SCAN single point with electric field gradients, 2 runs (32 atoms, spin-polarised): 40 s (120 k-points) and 82 s (240 k-points) on 16 vCPUs (AMD EPYC).", "r²SCAN single point (32 atoms, 198 k-points, spin-polarised): 77 s on 16 vCPUs (AMD EPYC).", "Together these used 53 vCPU-minutes."]}}